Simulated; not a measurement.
{"formula": "C20H20S4Sn", "space_group": "I-4", "property": "electric field gradients and quadrupole couplings", "method": {"name": "r²SCAN+rVV10", "program": "dft", "known_error": "In our tests on 74 crystals, 83 quadrupole couplings of various elements lay typically 10% from the measured ones, and within 25% four times in five, though small ones can be far off."}, "notes": ["The gradients are for atoms at rest. Vzz is the tensor's principal value of largest size. A coupling is the size of eQVzz/h, for the isotope's tabulated quadrupole moment Q (Stone, IAEA, INDC(NDS)-0833, 2021). A site's number counts its element's sites in the structure's order.", "Spin–orbit coupling is left out, which can move the gradients at and beside Sn. In our tests it moved some heavy elements' by next to nothing, and Bi's in Bi₂Se₃ by over half.", "Our tests had no ²H. Where water or a CH₃, NH₃ or NH₄ group turns, a measured coupling is an average, and can be far smaller.", "The remaining notes are on the crystal's structure and ground state.", "In a crystal of molecules, the gap in r²SCAN+rVV10 was typically 35 to 45% narrower than by G₀W₀ in our tests."], "values": {"sites": {"Sn": {"Vzz_1e21_V_per_m2": -3.26, "asymmetry": 0.0}, "C1": {"Vzz_1e21_V_per_m2": 2.13, "asymmetry": 0.16}, "C2": {"Vzz_1e21_V_per_m2": 0.84, "asymmetry": 0.35}, "C3": {"Vzz_1e21_V_per_m2": -2.18, "asymmetry": 0.33}, "C4": {"Vzz_1e21_V_per_m2": 2.1, "asymmetry": 0.2}, "C5": {"Vzz_1e21_V_per_m2": -2.22, "asymmetry": 0.21}, "H1": {"Vzz_1e21_V_per_m2": 2.84, "asymmetry": 0.03, "isotope": "2H", "quadrupole_coupling_size_MHz": 0.196, "highest_NQR_line_MHz": 0.149}, "H2": {"Vzz_1e21_V_per_m2": 2.9, "asymmetry": 0.06, "isotope": "2H", "quadrupole_coupling_size_MHz": 0.2, "highest_NQR_line_MHz": 0.153}, "H3": {"Vzz_1e21_V_per_m2": 2.78, "asymmetry": 0.03, "isotope": "2H", "quadrupole_coupling_size_MHz": 0.192, "highest_NQR_line_MHz": 0.146}, "H4": {"Vzz_1e21_V_per_m2": 2.75, "asymmetry": 0.02, "isotope": "2H", "quadrupole_coupling_size_MHz": 0.19, "highest_NQR_line_MHz": 0.144}, "H5": {"Vzz_1e21_V_per_m2": 2.94, "asymmetry": 0.08, "isotope": "2H", "quadrupole_coupling_size_MHz": 0.203, "highest_NQR_line_MHz": 0.157}, "S": {"Vzz_1e21_V_per_m2": 16.0, "asymmetry": 0.34, "Vzz_axis": "at 44° to its shortest bond (to C)", "isotope": "33S", "quadrupole_coupling_size_MHz": 26.8, "highest_NQR_line_MHz": 13.7}}}, "structure": {"cell": {"a": 11.426, "c": 7.587}, "sites": [["Sn", "2a", 0, 0, 0], ["C", "8g", 0.0032, 0.1585, 0.3396], ["C", "8g", 0.0127, 0.7058, 0.6116], ["C", "8g", 0.0391, 0.8581, 0.1713], ["C", "8g", 0.042, 0.7409, 0.4265], ["C", "8g", 0.1186, 0.6811, 0.3202], ["H", "8g", 0.0077, 0.6108, 0.6238], ["H", "8g", 0.0654, 0.0999, 0.4013], ["H", "8g", 0.0709, 0.2573, 0.6535], ["H", "8g", 0.08, 0.7358, 0.7041], ["H", "8g", 0.1016, 0.3343, 0.1497], ["S", "8g", 0.1352, 0.7475, 0.1198]], "relaxed_in": "r²SCAN+rVV10", "starting_structure": "a measured one from the Crystallography Open Database"}, "ground_state": {"method": "r²SCAN+rVV10", "program": "dft", "energy_above_hull_meV_per_atom": 217, "magnetic_order": "none"}, "notes_on_the_results": {"notes": ["By Löwdin's projections, S's p orbital along the axis of Vzz holds 0.96 electrons, and the two across it 1.50 each on average. These counts move charge from anions to cations, so they compare only between sites with like neighbours, and to about 0.03 electron. In our tests such counts followed large changes of a gradient, but not always those of about 10%."]}, "run_times": {"this_property": ["r²SCAN+rVV10 single point with electric field gradients (45 atoms, 96 k-points): 23 s on 16 vCPUs (AMD EPYC).", "r²SCAN+rVV10 single point (45 atoms, 96 k-points): 23 s on 16 vCPUs (AMD EPYC).", "Together these used 12 vCPU-minutes."]}}